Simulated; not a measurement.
{"formula": "Ag2Ga2TeS3", "space_group": "C2", "property": "point defect", "of": {"defect": "Ag on Ga's site"}, "method": {"name": "r²SCAN supercell at one k-point, searched from several starting structures in PBEsol, corrected for its size, and set against HSE06's band edges", "program": "VASP 6.6.1, with our DFT code for the band edges and the permittivity, and pydefect 0.10.1 for the correction"}, "notes": ["Charges from +2 to −4 were calculated, in a supercell of 48 atoms whose images lie 10.7 Å apart. There, at one mean-value k-point, away from Γ, VASP relaxed 25 defect structures with PBEsol, and then, with r²SCAN, the best at each charge that the defect held. A relaxation stops, often at its first step in the second functional, once it is predicted to gain under 4 meV more in the first or 8 meV in the second, and that gain is counted. One that runs out of steps may have up to 50 meV left. The size correction (after Kumagai and Oba) uses a static permittivity of 9.7 to 10.4 by axis.", "The band edges are HSE06's, by our DFT code, 1.9 eV apart. Aligned by the mean electrostatic potential, HSE06's valence-band top lies 0.41 eV below r²SCAN's, and its conduction-band bottom 0.19 eV above r²SCAN's, whose gap is 1.31 eV with the supercell's settings. These values leave out spin–orbit coupling, which narrows the ground state's gap by 0.02 eV. Unless it is said below, a deep level stays put while those edges move, so its depth changes by that edge's shift.", "Each charge's spin was chosen at a k-point that splits degenerate levels, and in PBEsol unless another came close there, so a higher one may be the true one. Only the nearest neighbours are listed, so longer bonds may be left out.", "The remaining notes are on the crystal's structure and ground state.", "r²SCAN puts Cu's and Ag's filled d levels too high, so such a compound's gap is typically 0.6 to 1.1 eV too narrow, and can close."], "caution": "Some of these results are doubtful; see the notes after them.", "values": {"stable_charges": null, "transition_levels": null, "formation_energy_with_fermi_level_at_valence_band_top_eV": null, "formation_energy_with_fermi_level_in_mid_gap_eV": null}, "structure": {"cell": {"a": 12.124, "b": 5.797, "c": 6.044, "beta": 117.53}, "sites": [["Ag", "4c", 0.143, 0, 0.8735], ["Ga", "4c", 0.1292, 0.4557, 0.3928], ["Te", "2a", 0, 0.703, 0], ["S", "2b", 0, 0.2462, 0.5], ["S", "4c", 0.2492, 0.7123, 0.7033]], "relaxed_in": "r²SCAN", "starting_structure": "a calculated one, made by putting other elements into a structure from the Materials Project or the Crystallography Open Database and relaxing it with the learned potential PET-OMat"}, "ground_state": {"method": "r²SCAN", "program": "our DFT code", "energy_above_hull_meV_per_atom": 25, "magnetic_order": "none"}, "notes_on_the_results": {"notes": ["The defect's levels aren't settled, since at a charge of −4 the whole cell rearranged. Started from the same rearrangement, the perfect supercell gains nothing that matters in PBEsol, so the rearrangement is the defect's own, and reaches too far for this cell.", "The study goes on without counting those runs of the defect, so none of the numbers below is settled. That leaves no calculated state at a charge of −4, though one there may be stable. It may lie far lower, so any formation energy below may be far too high, and any charge beyond those that were calculated is a guess. As the Fermi level rises through the gap, the defect's charge goes from 0 to −1, then −2. (0/−1) lies 0.29 eV above the valence-band top and 1.62 eV below the conduction-band bottom. (−1/−2) lies 1.27 eV above the valence-band top and 0.65 eV below the conduction-band bottom. At a charge of 0 the hole has a wide orbital made of the band's own states, so that hole's energy is counted from the valence-band top, and moves with it from r²SCAN to HSE06. But one of the defect's orbitals is on the border between those that move with their band edge and those that don't, which leaves its acceptor level (between 0.29 and 0.71 eV above the valence-band top) unsettled.", "At a charge of −2, it has 3 S at 2.50 Å and 1 Te at 2.82 Å, where Ga had 3 S at 2.30 Å and 1 Te at 2.59 Å, and lies 0.3 Å off the site. At a charge of −1, with one unpaired electron and 42% of the atoms' spin on one Te and one Ag, it has 3 S at 2.48 Å and 1 Te at 2.79 Å, where Ga had 3 S at 2.30 Å and 1 Te at 2.59 Å, and lies 0.3 Å off the site. At a charge of 0, with two unpaired electrons and 44% of the atoms' spin on one Te, one Ag and two S, it has 3 S at 2.45 to 2.51 Å and 1 Te at 2.80 Å, where Ga had 3 S at 2.30 Å and 1 Te at 2.59 Å, and lies 0.3 Å off the site.", "Formation energy, not settled: 1.41 eV with the Fermi level in mid-gap (2.08 eV at the valence-band top and −0.19 eV at the conduction-band bottom), under the conditions of growth that favour the defect most, with chemical potentials, counted from the elements at 0 K, of −0.15 eV for Ag and −1.20 eV for Ga, in equilibrium with elemental Te, solid AgGaTe₂ from the Materials Project and solid Ag₂Te from our own calculations. Under the conditions that favour it least, it costs 0.48 eV more. Where the energy is below zero, the defect would form until it had moved the Fermi level. These energies put the crystal 25 meV per atom above its competing phases of other formulas, which is within the functional's error, so it is taken as level with them, which narrows the chemical potentials' range or fixes them.", "At a charge of −2 the defect can capture a hole from the valence-band top, which frees 1.27 eV. Its luminescence isn't settled, since its levels aren't, so these numbers are only for information. The atoms then move, by 2.0 amu^½ Å in mass-weighted distance, and give 0.14 eV to phonons, so the emission peaks at 1.13 eV. Of that relaxation, 0.08 eV is the correction for the cell's size, mostly for the ions' polarisation beyond it. The motion and its forces are only those within the cell. They relax too little within the cell for the phonons' energy to be told from noise, but by a classical estimate the band is 0.20 eV wide at half its height at 300 K. As it came, that energy is 28 meV, for a Huang–Rhys factor of 5.0, which is only for information. The two states' parabolas cross 2.3 eV up, which is the classical barrier to capture without light. Any error in HSE06's gap passes into these energies.", "At a charge of −4 at least one starting structure didn't settle, or rearranged the whole cell, and is left out. Where Ag has a partly filled d or f shell, its levels are less sure, since r²SCAN misplaces such a shell.", "These further numbers aren't settled. A state at a charge of −4 isn't counted, since the whole cell rearranged. If it is counted, then by r²SCAN's own states, at +2, +1, 0, −1, −2 and −4, the uncounted state at a charge of −4 misses being stable by 1.29 eV."], "on_the_method": {"known_error": "This sort of defect wasn't checked systematically, but donors' levels deeper than 0.1 eV were 0.4 eV from measured ones on average, and anion vacancies' 0.6 eV; formation energies were 0.5 eV off for Schottky and Frenkel pairs, nearly all in halides, and a like calculation of neutral oxygen vacancies was 0.8 eV off."}}, "run_times": {"this_property": ["Our DFT code, r²SCAN single point (8 atoms, 60 k-points): 7 s on 4 vCPUs (Intel Xeon).", "Our DFT code, HSE06 single point with band energies (8 atoms, 75 k-points, bands at 3 k-points): 1.9 min on 16 vCPUs (Intel Xeon).", "Our DFT code, r²SCAN single point with band energies (8 atoms, 5×5×5 k-mesh, bands at 4 k-points): 16 s on 4 vCPUs (Intel Xeon).", "Our DFT code, r²SCAN DFPT Γ-point phonons, permittivity and Born charges with their ground state (8 atoms, 120 k-points, 8×8×8 k-mesh for the density and further k-points of its own for the field's response): 99 s on 16 vCPUs (AMD EPYC).", "pydefect, finite-size charge corrections, 35 runs: 2 to 5 s each on 4 vCPUs, summing to 93 s.", "Its runs, timed or not, include those on the perfect crystal, and any on an element, but not those behind its hull of competing phases."]}}